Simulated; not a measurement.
{"formula": "SrTiO3", "space_group": "Pm-3m", "property": "the optical frequencies, with the atoms that move in each", "method": {"name": "lattice dynamics at Γ, starting from the crystal as relaxed in rev-vdW-DF2", "program": "VASP 6.6.1", "run_in": "rev-vdW-DF2", "as_run": ["VASP calculated the vibrations at Γ from displacements in rev-vdW-DF2, for the relaxed crystal."], "in_general": "The harmonic frequencies at the zone centre of the primitive cell are calculated in the ground state's own method and magnetic order, for a metal or an insulator. They leave out the longitudinal shift, anharmonicity and the rest of the zone, so they can't show that a crystal is stable. Against 15 or more crystals' measurements, r²SCAN's and HSE06's highest frequency was typically 2 or 3% off, more if soft. Our DFT code gives the force constants, or VASP the forces on displaced atoms, from which our own scripts take them. The scripts impose the crystal's symmetry and the acoustic sum rule, and find the modes."}, "notes": ["VASP calculated the vibrations at Γ from displacements in rev-vdW-DF2, for the relaxed crystal."], "caution": "Some of these results are doubtful; see the notes after them.", "values": {"lowest_optical_vibration_at_Γ_in_cm⁻¹": -86, "highest_vibration_at_Γ_without_the_longitudinal_shift_in_cm⁻¹": 529}, "structure": {"cell": {"a": 3.913}, "sites": [["Sr", "1a", 0, 0, 0], ["Ti", "1b", 0.5, 0.5, 0.5], ["O", "3c", 0, 0.5, 0.5]], "relaxed_in": "rev-vdW-DF2", "starting_structure": "a measured one from the Crystallography Open Database"}, "notes_on_the_results": {"notes": ["Optical vibrations at Γ in cm⁻¹, each with the element that has the largest share of its kinetic energy: 86i (×3, 67% O), 158 (×3, 47% Sr), 236 (×3, 100% O), 529 (×3, 100% O). In a polar crystal these are the transverse frequencies.", "An imaginary frequency means that in rev-vdW-DF2 the crystal would distort along that vibration. Moving the atoms along the vibration at 86i cm⁻¹ would lower the space group to P4mm, R3m or Amm2, or further, depending on how its components are combined.", "With an imaginary vibration, no element's frequency in step with its copies is given, nor the root mean square of all."], "on_the_method": {"caveats": ["An imaginary frequency means that in rev-vdW-DF2 the crystal would distort along that vibration."]}}, "run_times": {"this_calculation": ["VASP, rev-vdW-DF2 forces in one displaced cell for Γ phonons, 4 runs (5 atoms, 256 k-points): 39 to 55 s each on 16 vCPUs, summing to 3.0 min."]}}